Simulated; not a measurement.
{"material": "amorphous ZrO₂", "defect": "P in place of O", "method": "These results are calculated by density functional theory, in the hybrid HSE06 unless a key names another functional. The film is modelled by 6 periodic cells, with no surface, which were chosen from 12 for a low energy and a wide gap. First the learned potential PET-MAD-S 1.6 quenched them from the melt at about 70 K/ps, with springs to keep hot anions from pairing. r²SCAN then aged each by keeping whichever of over 100 local disturbances lowered it, and r²SCAN+rVV10 relaxed it to zero stress. Plain r²SCAN then relaxed its atoms once more. Each site is a random O atom of a cell. The film only relaxes about the defect, and isn't melted or annealed with it, so an impurity that was there during growth may be bonded otherwise. Our plane-wave PAW DFT code relaxed each charge at fixed volume and spin, first in r²SCAN (500 eV) from distorted starts and from the neighbouring charges' structures, and then in HSE06 (450 eV) from the best of those, at Γ. Spin–orbit coupling and zero-point motion are left out. Charged cells have Kumagai and Oba's correction, and vertical levels that of Gake et al., both in our own code, with the film's dielectric constants from perturbation theory in r²SCAN, at Γ in one to three of its cells.", "known_error": "In our tests, mostly on vacancies, H and main-group guests in oxides and nitrides, a site's thermodynamic level in HSE06 moved by 0.05 eV in VASP at the same structures (root mean square), by 0.2 in a cell four times as large, and by 0.2 with 60% more starts, which moved a mean of six sites by 0.1. Most hardly moved, and a few by 1 eV or more. Those starts moved HSE06's vertical levels by 0.4 eV, and formation energies in both HSE06 and r²SCAN by 0.2, apart from two sites in Si₃N₄. Where we compared them, HSE06's gaps of such cells lay from about 1.5 eV under measured ones (SiO₂ and AlN) to about 1 over (Nb₂O₅), so whether a level near an edge is in a real film's gap isn't settled.", "check_against_measurements": "In HSE06, eleven vertical levels in amorphous oxides were 0.9 eV from measured absorption, photoemission and detrapping energies (root mean square), which misses our bar of 0.6, though an absorption also has the attraction that these leave out. The error in a change was 1.2 eV, against 2.1 for predicting none. HSE06's thermodynamic levels in two silicate glasses failed against redox potentials in melts: under 80% of pairs were in order, and changes were worse than predicting none. A melt compensates each charge and these cells don't, and the errors follow the defect's charge, by about 1 eV for each unit.", "definitions": "A level is the Fermi level at which two relaxed charges are equal in energy, whatever barrier lies between them. A vertical level keeps the atoms of its first charge, and has no attraction between electron and hole. Each method's edges are its own highest filled and lowest empty levels of the same cell with nothing added. They can be tail states, and they and the film's own traps can lie on the miscoordinated atoms that a fast quench leaves. U is the level at which a charge gains an electron less that at which it loses one. It is given only at sites where every carrier is on or beside the defect, so its mean needn't be the difference of the mean levels. A carrier counts as spread if under about half of it lies in a sphere of 15 atoms' volume. So small a cell can't hold a shallow, hydrogen-like state. A state with no unpaired electron is spin-restricted. Each method has its own state of each charge, which is the lowest that it found, except that one with a spread carrier has to be 0.7 eV lower to count, and one with a carrier trapped elsewhere 0.5 eV. Charges that weren't tried can be lower, as the film itself can trap further carriers. A bond is any contact within 0.45 Å of the covalent radii's sum that no third atom bridges at over 80°. Formation energies have the Fermi level at the method's own valence edge, and exchange atoms with black P and O₂ molecules. They leave out what the glass itself gained, where undoing the defect shows a gain.", "charges_tried": ["+1", "0", "−1"], "sites": 6, "levels": [{"charges": "+1/0", "above_valence_edge_in_hse06_ev": {"mean": 3.99, "standard_deviation": 0.36, "sites": 6}, "below_conduction_edge_in_hse06_ev": {"mean": 1.22, "standard_deviation": 0.36, "sites": 6}, "above_valence_edge_by_site_in_hse06_ev": [4.04, 4.3, 4.41, 3.83, 3.96, 3.4], "above_valence_edge_in_r2scan_ev": {"mean": 3.1, "standard_deviation": 0.37, "sites": 6}}, {"charges": "0/−1", "above_valence_edge_in_hse06_ev": {"mean": 2.94, "standard_deviation": 0.21, "sites": 6}, "below_conduction_edge_in_hse06_ev": {"mean": 2.27, "standard_deviation": 0.3, "sites": 6}, "above_valence_edge_by_site_in_hse06_ev": [2.91, 2.96, 3.16, 3.13, 2.9, 2.58], "above_valence_edge_in_r2scan_ev": {"mean": 2.18, "standard_deviation": 0.19, "sites": 6}}, {"charges": "+1/−1", "above_valence_edge_in_hse06_ev": {"mean": 3.47, "standard_deviation": 0.27, "sites": 6}, "below_conduction_edge_in_hse06_ev": {"mean": 1.74, "standard_deviation": 0.31, "sites": 6}, "above_valence_edge_by_site_in_hse06_ev": [3.48, 3.63, 3.79, 3.48, 3.43, 2.99], "above_valence_edge_in_r2scan_ev": {"mean": 2.64, "standard_deviation": 0.26, "sites": 6}}], "vertical_levels": [{"from_charge": "+1", "to_charge": "0", "above_valence_edge_in_hse06_ev": {"mean": 5.13, "standard_deviation": 0.19, "sites": 2}, "below_conduction_edge_in_hse06_ev": {"mean": 0.17, "standard_deviation": 0.11, "sites": 2}, "above_valence_edge_by_site_in_hse06_ev": [null, 5.26, null, null, null, 4.99], "notes_on_hse06": ["At 4 of the 6 sites there is no value, as a carrier lay away from the defect, the orbital nearest the gap wasn't the defect's, the changed state wasn't found on it, or a calculation failed. The mean leaves such sites out."]}, {"from_charge": "0", "to_charge": "+1", "above_valence_edge_in_hse06_ev": {"mean": 2.04, "standard_deviation": 0.75, "sites": 6}, "below_conduction_edge_in_hse06_ev": {"mean": 3.17, "standard_deviation": 0.69, "sites": 6}, "above_valence_edge_by_site_in_hse06_ev": [1.72, 3.14, 2.16, 1.5, 2.61, 1.12]}, {"from_charge": "0", "to_charge": "−1", "above_valence_edge_in_hse06_ev": {"mean": 4.28, "standard_deviation": 0.49, "sites": 6}, "below_conduction_edge_in_hse06_ev": {"mean": 0.93, "standard_deviation": 0.47, "sites": 6}, "above_valence_edge_by_site_in_hse06_ev": [4.04, 5.02, 4.6, 4.08, 4.35, 3.6]}, {"from_charge": "−1", "to_charge": "0", "above_valence_edge_in_hse06_ev": {"mean": 1.74, "standard_deviation": 0.24, "sites": 6}, "below_conduction_edge_in_hse06_ev": {"mean": 3.47, "standard_deviation": 0.34, "sites": 6}, "above_valence_edge_by_site_in_hse06_ev": [1.9, 1.65, 1.51, 2.15, 1.66, 1.55]}], "u_by_charge_in_hse06_ev": {"0": {"mean": -1.05, "standard_deviation": 0.25, "sites": 6}}, "states_in_hse06": [{"charge": "+1", "sites_by_where_its_carriers_lie": {"on or beside the defect": 6}, "sites_where_it_is_the_lowest_of_the_charges_tried_somewhere_in_the_gap": 6, "sites_by_unpaired_electrons": {"0": 6}, "sites_with_a_new_bond_between_anions": {"O–P": 6}, "bonds_of_the_added_P": {"Zr": {"mean_number": 3.2, "mean_length_angstrom": 2.69}, "O": {"mean_number": 1.0, "mean_length_angstrom": 1.71}}, "formation_energy_in_r2scan_ev": {"mean": 4.62, "standard_deviation": 0.71, "sites": 6}}, {"charge": "0", "sites_by_where_its_carriers_lie": {"on or beside the defect": 6}, "sites_where_it_is_the_lowest_of_the_charges_tried_somewhere_in_the_gap": 0, "sites_by_unpaired_electrons": {"1": 6}, "sites_by_element_with_most_spin": {"P": 5, "Zr": 1}, "sites_with_a_new_bond_between_anions": {"O–P": 2}, "spin_on_the_added_P_where_the_state_has_unpaired_electrons": {"mean": 0.47, "standard_deviation": 0.2, "sites": 6}, "bonds_of_the_added_P": {"Zr": {"mean_number": 4.2, "mean_length_angstrom": 2.67}, "O": {"mean_number": 0.3, "mean_length_angstrom": 1.74}}, "formation_energy_in_r2scan_ev": {"mean": 7.71, "standard_deviation": 0.64, "sites": 6}}, {"charge": "−1", "sites_where_it_is_the_lowest_of_the_charges_tried_somewhere_in_the_gap": 6, "sites_by_unpaired_electrons": {"0": 6}, "bonds_of_the_added_P": {"Zr": {"mean_number": 5.0, "mean_length_angstrom": 2.65}}, "formation_energy_in_r2scan_ev": {"mean": 9.89, "standard_deviation": 0.54, "sites": 6}}], "film": {"cells": 6, "atoms_in_a_cell": {"O": 72, "Zr": 36}, "atoms_of_all_its_cells_by_number_of_bonds_in_r2scan": {"O": {"2": 12, "3": 262, "4": 156, "5": 2}, "Zr": {"5": 6, "6": 79, "7": 109, "8": 21, "9": 1}}, "density_in_r2scan_rvv10_g_per_cm3": 5.51, "static_dielectric_constant_in_r2scan": 21.55, "electronic_dielectric_constant_in_r2scan": 4.72, "gap_in_hse06_ev": 5.21, "gap_in_r2scan_ev": 4.05, "cells_found_to_trap_one_hole_stably_with_nothing_added_in_hse06": "6 of 6", "level_of_that_hole_above_valence_edge_in_hse06_ev": {"mean": 0.97, "standard_deviation": 0.06, "sites": 6}, "cells_found_to_trap_one_electron_stably_with_nothing_added_in_hse06": "6 of 6", "level_of_that_electron_above_valence_edge_in_hse06_ev": {"mean": 4.61, "standard_deviation": 0.12, "sites": 6}}, "run_times": ["a batch of r²SCAN relaxations in our DFT code, 98 runs (108 atoms): 10 to 635 s each on 16 vCPUs (AMD EPYC).", "a batch of HSE06 relaxations in our DFT code, 34 runs (2 to 108 atoms): 22 to 385 s each on 16 vCPUs (AMD EPYC).", "a batch of HSE06 single points in our DFT code, 6 runs (108 atoms): 137 to 284 s each on 16 vCPUs (AMD EPYC)."]}